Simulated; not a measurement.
{"formula": "Fr2TeO2F4", "space_group": "C2/m", "property": "relaxed structure and formation energy", "method": {"name": "r²SCAN", "program": "dft", "known_error": "On oxides and halides in our tests, it missed measured formation enthalpies by 0.07 eV per atom and volumes by 1% on average."}, "notes": ["A learned potential took the relaxation's first steps, and DFT finished it. No distortion of lower symmetry was looked for, except any that an order of spins or orbitals brings, so the crystal may be unstable against one.", "The values with spin–orbit coupling rest on a further run, with no atom moved. All the others leave it out.", "The hull is built from a list of measured and predicted phases of these elements, in the same method. Most of those were relaxed by a learned potential and then loosely by DFT, which in a few left the potential's cell as it was.", "Our list of phases has no other structure of this formula, so none was compared.", "Nearly all the compounds of Fr from which the hull is built are copies of like elements' compounds, so a missing competing phase is likelier than usual.", "Francium has no stable isotope, so this crystal is radioactive.", "The gap in r²SCAN is typically 20 to 30% too narrow, by our tests."], "values": {"formation_energy_eV_per_atom": -2.215, "energy_above_hull_meV_per_atom": 0, "band_gap_eV": 3.74, "gap_is_direct": true, "least_direct_gap_eV": 3.74, "density_g_per_cm3": 6.12, "volume_Å3_per_atom": 20.54, "magnetic_order": "none", "formation_energy_with_spin_orbit_eV_per_atom": -2.207, "band_gap_with_spin_orbit_eV": 3.72, "least_direct_gap_with_spin_orbit_eV": 3.72, "dimensions_of_bonding": 3, "is_polar": false, "nearest_neighbours_Å": {"Te–O": 1.8, "Te–F": 1.96, "Fr–O": 3.23}, "neighbours": {"Fr": "4 O (1 at 3.23, 2 at 3.30 and 1 at 3.34 Å) and 8 F at 3.23 to 3.45 Å [distorted FrO₄F₈ anticuboctahedron]", "Te": "2 O at 1.80 Å and 4 F at 1.96 Å", "O": "1 Te at 1.80 Å and 4 Fr (1 at 3.23, 2 at 3.30 and 1 at 3.34 Å)", "F": "1 Te at 1.96 Å and 4 Fr at 3.23 to 3.45 Å"}, "lowest_mixture_of_other_formulas": [{"formula": "Fr2OTeF4", "space_group": "Cmcm", "share_of_atoms": 0.889, "formation_energy_eV_per_atom": -2.422, "structure_is_by_analogy": true}, {"formula": "O2", "space_group": "C2/m", "share_of_atoms": 0.111, "formation_energy_eV_per_atom": -0.028, "structure_is_from": "the Materials Project"}], "energy_above_that_mixture_meV_per_atom": -59}, "structure": {"cell": {"a": 11.179, "b": 6.45, "c": 5.135, "beta": 92.89}, "sites": [["Fr", "4i", 0.3239, 0, 0.6934], ["Te", "2a", 0, 0, 0], ["O", "4i", 0.1409, 0, 0.1872], ["F", "8j", 0.0622, 0.2193, 0.7799]], "relaxed_in": "r²SCAN", "before_relaxation": {"source": "a guess, made by putting other elements into another crystal's structure, with its cell estimated from like compounds, by learned potentials and a fit to DFT's volumes", "space_group": "C2/m", "cell": {"a": 11.101, "b": 6.373, "c": 5.22, "beta": 92.94}, "sites": [["Fr", "4i", 0.3221, 0, 0.6901], ["Te", "2a", 0, 0, 0], ["O", "4i", 0.1466, 0, 0.1829], ["F", "8j", 0.0619, 0.2267, 0.7756]]}}, "notes_on_the_results": {"notes": ["The formation energy is relative to bcc Fr (a calculated form, as the solid has never been made), trigonal Te, O₂ molecules and F₂ molecules.", "The relaxed crystal is itself among the listed phases, one built by analogy with a form of Cs₂TeO₂F₄.", "No moments survive from a start with parallel spins.", "The band gap is direct, at Γ."]}, "run_times": {"relaxation_and_ground_state": ["The learned potential PET-MAD, first guess at the structure, which DFT may not use (9 atoms): 11 s on 4 vCPUs (AMD EPYC).", "r²SCAN single point, 3 runs (9 atoms): from 5 s (30 k-points) to 35 s (50 k-points, spin-polarised) on 4 vCPUs, summing to 53 s.", "r²SCAN relaxation (9 atoms, 50 k-points, 9 steps): 80 s on 4 vCPUs (Intel Xeon).", "r²SCAN single point with band energies, 2 runs (9 atoms, 48 k-points): 15 s (bands at 106 k-points) and 17 s (bands at 21 k-points) on 4 vCPUs.", "r²SCAN+SOC single point with band energies (9 atoms, 30 k-points, bands at 10 k-points): 35 s on 4 vCPUs (AMD EPYC).", "Together these used 14 vCPU-minutes."]}}